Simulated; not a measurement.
{"formula": "Ba3Bi2", "space_group": "P-3m1", "property": "phonon spectrum", "method": {"name": "harmonic phonons by finite displacements in r²SCAN+rVV10", "program": "The DFT code for the forces and phonopy 4.13 for the interpolation, with our own scripts for the force constants and sums", "known_error": "In our tests of r²SCAN on insulators without moments, the highest optical frequency at Γ, without any longitudinal shift, was typically 1.3% from the measured one (91 crystals) and the entropy at 298 K 1.2% (62), with nine in ten within about 6 and 4%, but one soft polar mode was 30% too low."}, "notes": ["The force constants are from frozen waves at 4 distinct wavevectors, on a superlattice that is at least 11 Å across.", "The LO–TO splitting is from Born charges and ε∞ found by perturbation theory with r²SCAN.", "The optical frequencies at Γ are without the shift of the longitudinal modes.", "The sums over the modes are given whether or not the crystal survives to each temperature, and leave out anharmonicity and thermal expansion.", "An instability between the calculated wavevectors could be missed, as could a weak one to a uniform strain.", "The Debye temperature is that of a Debye spectrum with the same mean frequency, and can lie far from the usual one, which rests on the sound waves.", "The dispersion's lines are in the reciprocal axes of the conventional cell, and run from Γ up to the wave that doubles the primitive cell. A point with * is interpolated, which is least sure for the lowest branches, and can make a real mode imaginary. At ζ = 0 the longitudinal modes have their shift for that direction.", "The vibrations are calculated without spin–orbit coupling, which can shift them with such heavy atoms.", "The remaining notes are on the crystal's structure and ground state.", "The ground state's two gaps alone don't show whether spin–orbit coupling has inverted the bands.", "Without spin–orbit coupling, the gap in r²SCAN+rVV10 of a compound of Pb, Bi or Po can be far wider than the real one, as it is in PbTe and Bi₂Te₃.", "With spin–orbit coupling a gap in r²SCAN+rVV10 is usually too narrow, unless the bands are inverted, so it needn't be nearer the real one than the gap without."], "values": {"has_imaginary_modes": false, "highest_frequency_cm-1": 112, "optical_frequencies_at_gamma_cm-1": [50, 50, 56, 67, 67, 67, 75, 82, 93, 93, 98, 98], "highest_longitudinal_frequency_at_gamma_cm-1": 112, "frequencies_at_zone_boundary_cm-1": {"A": [26, 26, 43, 43, 46, 49, 68, 68, 76, 80, 90, 95, 95, 97, 97], "L": [32, 39, 44, 46, 54, 55, 62, 66, 70, 78, 79, 92, 98, 98, 108], "M": [34, 36, 39, 44, 50, 54, 56, 66, 69, 81, 87, 91, 92, 103, 103]}, "dispersion_cm-1": {"(ζ, 0, 0)": {"ζ = 0": [0, 0, 0, 50, 50, 56, 67, 67, 75, 77, 82, 93, 98, 98, 112], "ζ = 1/8*": [11, 12, 22, 50, 50, 55, 66, 67, 71, 76, 85, 93, 98, 99, 111], "ζ = 1/4*": [21, 24, 40, 48, 50, 52, 62, 62, 68, 79, 86, 92, 97, 101, 108], "ζ = 3/8*": [30, 34, 40, 47, 50, 56, 57, 60, 69, 80, 87, 91, 94, 102, 104], "ζ = 1/2": [34, 36, 39, 44, 50, 54, 56, 66, 69, 81, 87, 91, 92, 103, 103]}, "(ζ, ζ, 0)": {"ζ = 0": [0, 0, 0, 50, 50, 56, 67, 67, 75, 77, 82, 93, 98, 98, 112], "ζ = 1/6*": [20, 30, 44, 46, 52, 55, 59, 61, 67, 80, 85, 94, 98, 100, 105], "ζ = 1/4*": [27, 38, 41, 43, 51, 56, 58, 65, 67, 83, 84, 93, 97, 99, 101], "ζ = 1/3*": [28, 38, 38, 47, 47, 54, 62, 68, 68, 84, 84, 94, 94, 99, 100], "ζ = 1/2": [34, 36, 39, 44, 50, 54, 56, 66, 69, 81, 87, 91, 92, 103, 103]}, "(0, 0, ζ)": {"ζ = 0": [0, 0, 0, 50, 50, 56, 67, 67, 68, 82, 93, 93, 98, 98, 100], "ζ = 1/8*": [9, 9, 14, 49, 49, 57, 67, 67, 68, 82, 93, 93, 98, 98, 99], "ζ = 1/4*": [17, 17, 26, 47, 47, 57, 67, 67, 70, 81, 94, 94, 96, 98, 98], "ζ = 3/8*": [23, 23, 38, 44, 44, 54, 67, 67, 74, 80, 92, 95, 95, 97, 97], "ζ = 1/2": [26, 26, 43, 43, 46, 49, 68, 68, 76, 80, 90, 95, 95, 97, 97]}}, "density_of_states": {"bin_width_cm-1": 10, "percent_of_modes": [0, 1, 4, 10, 12, 16, 15, 8, 6, 16, 10, 0]}, "mean_frequency_cm-1": 67, "mean_frequency_by_element_cm-1": {"Ba": 69, "Bi": 63}, "debye_temperature_of_the_mean_frequency_K": 129, "widest_gap_cm-1": 0, "zero_point_energy_meV_per_atom": 12.5, "vibrational_free_energy_meV_per_atom": {"50 K": 10, "100 K": -2, "200 K": -41, "298 K": -93, "600 K": -296, "1000 K": -625}, "vibrational_entropy_J_per_K_mol_atoms": {"50 K": 14.3, "100 K": 28.9, "200 K": 45.4, "298 K": 55.2, "600 K": 72.5, "1000 K": 85.2}, "isochoric_heat_capacity_J_per_K_mol_atoms": {"50 K": 18.2, "100 K": 22.9, "200 K": 24.4, "298 K": 24.7, "600 K": 24.9, "1000 K": 24.9}, "isochoric_specific_heat_at_298_K_J_per_g_K": 0.149, "mean_on_site_force_constant_N_per_m": {"Ba": 44, "Bi": 55}, "rms_displacement_along_one_axis_at_298_K_Å": {"Ba": 0.143, "Bi": 0.125}, "rms_displacement_along_one_axis_at_0_K_Å": {"Ba": 0.046, "Bi": 0.039}, "rms_displacement_by_axis_at_298_K_Å": {"Ba": {"c": 0.151, "perpendicular to c": 0.139}, "Bi": {"c": 0.127, "perpendicular to c": 0.124}}}, "structure": {"cell": {"a": 5.972, "c": 7.439}, "sites": [["Ba", "1a", 0, 0, 0], ["Ba", "2d", "1/3", "2/3", 0.304], ["Bi", "2d", "1/3", "2/3", 0.7882]], "relaxed_in": "r²SCAN+rVV10", "starting_structure": "a calculated one from the Open Quantum Materials Database"}, "ground_state": {"method": "r²SCAN+rVV10", "program": "dft", "energy_above_hull_meV_per_atom": 21, "magnetic_order": "none"}, "notes_on_the_results": {"notes": ["The zone's boundary is listed only where a wave doubles the cell. The softest mode there has 53% of its kinetic energy on Bi and 47% on Ba, and moves the atoms mostly perpendicular to c.", "The spectrum has no gap wider than 6 cm⁻¹.", "The remaining notes are on the crystal's structure and ground state.", "The crystal lies 21 meV per atom above another structure of this formula, one built by analogy with a form of Ba₃P₂, in space group I-42d."]}, "run_times": {"this_property": ["r²SCAN+rVV10 single point (5 atoms, 288 k-points): 9 s on 4 vCPUs (AMD EPYC).", "r²SCAN+rVV10 single point, 22 runs: from 17 s (5 atoms, 288 k-points) to 68 s (10 atoms, 144 k-points) on 16 vCPUs (Intel Xeon), summing to 12 min.", "r²SCAN DFPT permittivity and Born charges with their ground state (5 atoms, 240 k-points, 525-point k-mesh for the density and further k-points of its own for the field's response): 58 s on 16 vCPUs (Intel Xeon).", "phonopy, phonon spectrum and thermal properties from given force constants (5 atoms): 2 s on 4 vCPUs (AMD EPYC).", "phonopy, phonon density of states from given force constants (5 atoms): 2 s on 4 vCPUs (AMD EPYC).", "phonopy, phonon dispersion from given force constants (5 atoms): 2 s on 4 vCPUs (AMD EPYC).", "Together these used 3.5 vCPU-hours."]}}